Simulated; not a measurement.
{"formula": "Pb3O2(TeO3)", "space_group": "Cmc2_1", "property": "refractive index and optical absorption", "method": {"name": "r²SCAN+rVV10 by independent particles, moved to HSE06's gap, without excitons, local fields, phonons or spin–orbit coupling", "program": "dft", "known_error": "In our tests on 54 crystals with direct gaps over 1.2 eV, it missed the refractive index measured below the gap by 3% on average, while Abbe numbers were about a quarter too high, and absorption near the edge was often only half the measured."}, "notes": ["Local fields would lower the index and the absorption most for light polarised perpendicular to its layers. In our tests on four layered semiconductors, that index less the one within the layers was 0.2 to 0.6 too high, so a large birefringence may be half the real one, and a small one many times too small or of the wrong sign. If p, d or f levels of Pb and Te form a band edge, spin–orbit coupling mixes them, which can brighten a weak or forbidden transition, though not one that parity forbids, and can shrink the spread between polarisations.", "The onsets share the error of HSE06's gap. In our tests on 150 semiconductors to which it gave 1 to 4 eV, HSE06 missed the measured gap by 0.3 eV on average, and was up to about 1 eV too narrow in ionic ones.", "Coordinates of k are in the reciprocal axes of the conventional cell.", "The remaining notes are on the crystal's structure and ground state.", "The gap in r²SCAN+rVV10 is typically 20 to 30% too narrow, by our tests."], "values": {"refractive_index_at_long_wavelengths": 2.26, "electronic_permittivity": 5.12, "refractive_index_at_589_nm": 2.37, "refractive_index_at_589_nm_by_polarisation": {"along a": 2.4, "along b": 2.37, "along c": 2.34}, "birefringence_at_long_wavelengths": 0.053, "birefringence_at_589_nm": 0.061, "abbe_number": 15, "onset_of_direct_absorption_at_1_per_μm_eV": 3.51, "onset_above_band_gap_eV": 0.23, "onset_of_direct_absorption_at_10_per_μm_eV": 3.92, "direct_absorption_at_589_nm_per_μm": 0, "efficiency_of_an_ideal_solar_cell_0.5_μm_thick_by_direct_absorption_percent": 1.2}, "structure": {"cell": {"a": 10.808, "b": 10.9, "c": 5.742}, "sites": [["Pb", "4a", 0, 0.1166, 0], ["Pb", "8b", 0.2404, 0.1116, 0.4913], ["Te", "4a", 0, 0.3737, 0.5546], ["O", "4a", 0, 0.2149, 0.4341], ["O", "8b", 0.1314, 0.004, 0.2242], ["O", "8b", 0.1332, 0.4394, 0.3849]], "relaxed_in": "r²SCAN+rVV10", "starting_structure": "a guess, made by putting other elements into another crystal's structure, and relaxing or resizing it with learned potentials"}, "ground_state": {"method": "r²SCAN+rVV10", "program": "dft", "energy_above_hull_meV_per_atom": 4, "magnetic_order": "none"}, "notes_on_the_results": {"notes": ["Every transition is moved up by 0.58 eV, which makes the least direct gap 3.30 eV, as in HSE06. The band gap in HSE06 is 3.27 eV, and without phonons nothing is absorbed between the two.", "The transition across r²SCAN+rVV10's least direct gap, at a point near k = (0, 0, 0.3), is forbidden or nearly so: its Kane energy 2|p|²/m is under 0.01 eV. The first transition at that point whose mean Kane energy is 1 eV or more lies 0.77 eV higher.", "Some polarisation reaches 1 per μm at 3.49 eV, and at 3.60 eV all of them do, a spread of 0.11 eV. By axis, it is first reached at 3.53 eV along a, 3.49 eV along b and 3.60 eV along c.", "Up to 10 eV, the mean ε₂, smoothed by 0.1 eV, has a peak of 8.0 at 5.3 eV."]}, "run_times": {"this_property": ["HSE06 single point with band energies (18 atoms, 36 k-points, bands at 4 k-points): 47 s on 16 vCPUs (Intel Xeon).", "r²SCAN+rVV10 single point with independent-particle optics (18 atoms, 48 k-points, 12-point k-mesh for the optics, 155 bands, k·p interpolation between the k-points): 37 s on 4 vCPUs (AMD EPYC).", "r²SCAN+rVV10 single point with independent-particle optics (18 atoms, 48 k-points, 1 k-point for the optics, 32 empty bands): 32 s on 4 vCPUs (AMD EPYC).", "Together these used 17 vCPU-minutes."]}}